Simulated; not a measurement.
{"title": "Electromigration barriers: the Li vacancy on Al3Li(111)", "crystal": {"formula": "Al3Li", "structure": "L12", "space group": "Pm-3m (221)", "r²SCAN conventional cell's edges in Å, and its angles": [4.001, 4.001, 4.001, 90.0, 90.0, 90.0]}, "face": "A bare cut whose top atoms have shifted to the lowest form that was found within its own cell, 0.01 J/m² under the relaxed ideal cut in r²SCAN. The learned potentials PET-MAD and PET-OMat proposed such forms, and DFT relaxed their lowest few. Such a form can have a whole layer shifted, or two atoms exchanged. There was no search for a wider reconstruction or for segregation. It has Al and Li outermost. The face was chosen before that search, among relaxed ideal cuts. Of the 5 densest lattice planes that were compared, this had the lowest r²SCAN surface energy, as the mean of a cut's two sides.", "method": "Plane-wave PAW DFT, in a periodic slab of 60 atoms, 9.6 Å thick, with its lowest layers held, about 15 Å of vacuum and a dipole correction, at the perfect crystal's lattice at 0 K, with no spin–orbit coupling or zero-point energy. The learned potential PET-MAD proposed the starting structures, and gives none of the values. Structures and vibrations are r²SCAN's, without spin, with 0.25 eV of Gaussian smearing and k-points about 0.21 Å⁻¹ apart. Energies are single points on an interpolated mesh that is twice as fine, extrapolated from 0.15 eV of smearing to none, each with a search for lower electronic and magnetic states at 0.32 Å⁻¹. PBEsol and RPBE take those structures, scaled to their own volumes of the crystal. The smooth cutoff's middle is 360 eV in r²SCAN and 360 eV in the others.", "lab_check": "This method missed its lab check. The main method differed from 11 measured barriers of a metal's own adatom, on faces of Al, Cu, Ir, Rh and W, by 22% on average (9 too high), and gave no value for 1 more. Our limit for passing is 20%. Vacancies, formation energies and compounds' faces are unchecked.", "our_tests": "In r²SCAN, on pure metals, larger slabs moved 47 defects' easiest barriers on average by 5% of their mean size (0.29 eV at most, and 8 by over 10%), their formation energies by 10% (0.22 eV, and 22), and 39 activation energies by 4% (0.28 eV, and 7). Denser k-points moved barriers and activation energies by under 1% on average, and δD's prefactor by up to twofold. Compounds' faces weren't tested so. A search can miss a lower form or route. ", "about": "As this defect travels it carries 1 Li atom the other way. A migration barrier is the highest saddle of the lowest route found on which the defect advances without end, over the lowest form that has the same atoms, which needn't lie on that route. How much it carries depends on its number too, so the activation energy adds its formation energy, with atoms taken from or given to the bulk. That is an effective energy at 300 °C, with the chemical potentials that the bulk's single defects set at the exact composition. δD is its number per area in equilibrium, with its vibrations' entropy, times its diffusion coefficient and an atom's volume, on a terrace with no steps or thermal expansion. Neither δD nor the activation energy is given where it forms for under 0.15 eV in this slab, since a face with so cheap a defect wouldn't stay in this form. Rates are from classical harmonic transition-state theory, with the forms in equilibrium with each other, and are poor for barriers under about 0.15 eV. All methods use r²SCAN's vibrations of all the free atoms, in which any mode under 0.8 THz counts as that, but for a saddle's unstable one. Diffusion is that of a walk on the listed hops. A hop with no prefactor of its own takes that of r²SCAN's limiting one, and a form with no vibrations of its own takes the entropy of r²SCAN's lowest. The walk's count of parallel paths can be threefold off. The temperatures stand for a working chip, an accelerated test and the hottest step in making its wiring, at zero pressure. The current's force isn't calculated here. Lengths are in Å, volumes in Å³, charges in e and moments in μB. Bader charges are rough, and are left out where the program found their basins unstable. In r²SCAN the Li vacancy on (111) rests at 0 K as Al vacancy and Al on Li's site, which is 0.25 eV lower, and its barrier counts from there.", "search": {"about": "The potential tried hops of near atoms of either element into an empty site, and of two in a chain where one alone fell back. The defect had to stay within about 5 Å across, with at most three further misplaced atoms or empty sites, and no deeper than 1.6 Å. That width left out its displaced neighbours. It sought no saddle over 7 eV. r²SCAN screened the likely hops by single points, and refined the lowest routes by climbing-image elastic bands.", "on the potential": {"forms": 6, "elastic bands": 12}, "in r²SCAN": {"single points": 6, "relaxations": 6, "elastic bands": 0}}, "supercell": [[8.4873, -4.9002, 0.0], [8.4873, 4.9002, 0.0], [0.0, 0.0, 24.0]], "top layers of the clean face, in r²SCAN": {"Li": {"mean Bader charge": 0.86}, "Al": {"mean Bader charge": -0.29}}, "forms, with energies over each method's lowest": [{"form": 1, "energy, eV": {"r²SCAN": 0.0, "PBEsol": 0.0, "RPBE": 0.0}, "in r²SCAN": {"parts": [{"part": "Al vacancy", "site's depth under the top": 0.4, "neighbours": {"Al": "1 at 2.72, 1 at 2.74, 1 at 2.76, 1 at 2.79, 1 at 2.87, 3 at 2.90", "Li": "1 at 2.81"}, "neighbours in the perfect cell": {"Al": "3 at 2.80, 2 at 2.82, 2 at 2.84", "Li": "2 at 2.86"}, "neighbours' mean Bader charges": {"Al": -0.23, "Li": 0.86}}, {"part": "Al on Li's site", "site's depth under the top": 0.0, "neighbours": {"Al": "4 at 2.79, 1 at 2.82, 1 at 2.83, 1 at 2.88", "Li": "1 at 2.83"}, "Bader charge": -0.12}], "the parts' distances from each other, from an antisite's lattice site": [2.86], "structure": {"elements, in order": "Li6Al18Li8Al27", "positions": [[2.8291, 1.6334, 6.5], [0.0, 0.0, 8.81], [8.4873, 1.6334, 6.5], [5.6582, 0.0, 8.81], [5.6582, -3.2668, 6.5], [11.3165, 0.0, 8.81], [7.0728, 4.0835, 6.5], [5.6582, 1.6334, 6.5], [12.731, -0.8167, 6.5], [4.2437, 2.4501, 8.81], [2.8291, 0.0, 8.81], [9.9019, -2.4501, 8.81], [4.2437, -0.8167, 6.5], [11.3165, 1.6334, 6.5], [1.4146, -0.8167, 6.5], [9.9019, 2.4501, 8.81], [8.4873, 0.0, 8.81], [7.0728, 2.4501, 8.81], [9.9019, -0.8167, 6.5], [8.4873, -3.2668, 6.5], [7.0728, -0.8167, 6.5], [7.0728, -2.4501, 8.81], [14.1456, 0.0, 8.81], [4.2437, -2.4501, 8.81], [14.1436, -1.6246, 11.1086], [2.8477, 1.6243, 13.4008], [2.8401, -1.6526, 11.1014], [8.5198, 1.5933, 13.395], [2.8607, 0.0367, 16.1712], [8.4973, -1.6259, 11.1118], [14.1324, 1.6168, 13.3828], [8.5264, -0.016, 16.0026], [9.9017, -4.0909, 11.1047], [11.312, -1.6328, 11.1361], [4.2512, 0.8173, 11.1174], [7.08, 4.0641, 13.3875], [5.6685, 1.6474, 13.4009], [12.743, -0.8167, 13.4486], [14.2118, -0.0321, 15.6868], [12.783, -2.4374, 15.7044], [9.8945, -2.4891, 15.6932], [7.0714, 0.8113, 11.1181], [8.5019, 3.2696, 11.1117], [9.9079, 0.8061, 11.119], [4.2377, -0.8477, 13.4209], [11.3051, 1.5892, 13.4571], [9.9262, 4.0656, 13.3835], [8.515, -4.8602, 15.6646], [9.9024, 2.5648, 15.6566], [7.1153, 2.4177, 15.6922], [12.7334, 0.8128, 11.1212], [5.6612, -1.6195, 11.1277], [7.0912, -4.0808, 11.1141], [9.9121, -0.8399, 13.5059], [8.5073, -3.2667, 13.3833], [7.0982, -0.8255, 13.4204], [5.6676, -0.0268, 15.6921], [7.1024, -2.4591, 15.7245], [4.2165, -2.4768, 15.69]]}}}, {"form": 2, "energy, eV": {"r²SCAN": 0.03, "PBEsol": 0.01, "RPBE": 0.01}, "in r²SCAN": {"parts": [{"part": "Al vacancy", "site's depth under the top": 0.4}, {"part": "Al on Li's site", "site's depth under the top": 0.0}], "the parts' distances from each other, from an antisite's lattice site": [4.91]}}, {"form": 3, "energy, eV": {"r²SCAN": 0.03, "PBEsol": 0.03, "RPBE": 0.02}, "in r²SCAN": {"parts": [{"part": "Al vacancy", "site's depth under the top": 0.4}, {"part": "Al on Li's site", "site's depth under the top": 0.0}], "the parts' distances from each other, from an antisite's lattice site": [2.86]}}, {"form": 4, "energy, eV": {"r²SCAN": 0.05, "PBEsol": 0.04, "RPBE": 0.03}, "in r²SCAN": {"parts": [{"part": "Al vacancy", "site's depth under the top": 0.4}, {"part": "Al on Li's site", "site's depth under the top": 0.0}], "the parts' distances from each other, from an antisite's lattice site": [4.91]}}, {"form": 5, "energy, eV": {"r²SCAN": 0.05, "PBEsol": 0.04, "RPBE": 0.02}, "in r²SCAN": {"parts": [{"part": "Al vacancy", "site's depth under the top": 0.4}, {"part": "Al on Li's site", "site's depth under the top": 0.0}], "the parts' distances from each other, from an antisite's lattice site": [2.84]}}, {"form": 6, "energy, eV": {"r²SCAN": 0.25, "PBEsol": 0.19, "RPBE": 0.16}, "in r²SCAN": {"parts": [{"part": "Li vacancy", "site's depth under the top": 0.0}]}}], "hops, with energies likewise": [], "directions": {"along [10-1]": "The search found no route that advances without end.", "across [10-1]": "The search found no route that advances without end."}, "for reference, copper's vacancy on (111), calculated alike": {"migration barrier, eV": {"r²SCAN": 0.74, "PBEsol": 0.75}, "activation energy, with its formation, eV": {"r²SCAN": 1.61, "PBEsol": 1.68, "RPBE": 1.35}}, "doubts": ["Some of these results are doubtful; see the notes after them."], "notes_on_the_results": {"doubts": ["In r²SCAN the Li adatom on (111) forms for under 0.15 eV, so in equilibrium this face wouldn't stay in this form."]}, "run_times": ["r²SCAN relaxation of the crystal, and its stresses in each functional, in the DFT code (4 atoms): 23 s on 16 vCPUs (AMD EPYC).", "r²SCAN relaxation of the clean face in the DFT code (20 atoms): 5 s on 16 vCPUs (AMD EPYC).", "r²SCAN relaxation, 7 runs (59 to 60 atoms): 9 to 43 s each on 16 vCPUs (AMD EPYC, Intel Xeon).", "r²SCAN single point, with a search for lower electronic states, in the DFT code, 7 runs (59 to 60 atoms): 50 to 130 s each on 16 vCPUs (AMD EPYC, Intel Xeon).", "PBEsol single point, with a search for lower electronic states, in the DFT code, 7 runs (59 to 60 atoms): 20 to 48 s each on 16 vCPUs (AMD EPYC, Intel Xeon).", "RPBE single point, with a search for lower electronic states, in the DFT code, 7 runs (59 to 60 atoms): 27 to 114 s each on 16 vCPUs (AMD EPYC, Intel Xeon).", "r²SCAN vibrations in the DFT code (60 atoms): 519 s on 16 vCPUs (Intel Xeon).", "search for forms and paths on a learned potential (59 atoms): 171 s on 16 vCPUs (Intel Xeon).", "r²SCAN single points on proposed structures in the DFT code (59 atoms): 87 s on 16 vCPUs (Intel Xeon).", "r²SCAN vibrations, for some of the atoms, in the DFT code, 3 runs (59 atoms): 478 to 1,130 s each on 16 vCPUs (AMD EPYC, Intel Xeon)."]}